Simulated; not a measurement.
{"formula": "LiV3O8", "space_group": "P2_1/m", "property": "the optical frequencies, with the atoms that move in each", "method": {"name": "lattice dynamics at Γ, starting from the crystal as relaxed in SCAN", "program": "VASP 6.6.1", "run_in": "SCAN", "as_run": ["VASP calculated the vibrations at Γ from displacements in SCAN, for the relaxed crystal."], "in_general": "The harmonic frequencies at the zone centre of the primitive cell are calculated in the ground state's own method and magnetic order, for a metal or an insulator. They leave out the longitudinal shift, anharmonicity and the rest of the zone, so they can't show that a crystal is stable. Against 15 or more crystals' measurements, r²SCAN's and HSE06's highest frequency was typically 2 or 3% off, more if soft. Our DFT code gives the force constants, or VASP the forces on displaced atoms, from which our own scripts take them. The scripts impose the crystal's symmetry and the acoustic sum rule, and find the modes."}, "notes": ["VASP calculated the vibrations at Γ from displacements in SCAN, for the relaxed crystal."], "values": {"lowest_optical_vibration_at_Γ_in_cm⁻¹": 36, "highest_vibration_at_Γ_without_the_longitudinal_shift_in_cm⁻¹": 1072}, "structure": {"cell": {"a": 6.658, "b": 3.542, "c": 11.699, "beta": 104.58}, "sites": [["Li", "2e", 0.1852, 0.25, 0.1812], ["V", "2e", 0.6968, 0.25, 0.0383], ["V", "2e", 0.7308, 0.25, 0.3071], ["V", "2e", 0.8685, 0.25, 0.5812], ["O", "2e", 0.0532, 0.25, 0.4285], ["O", "2e", 0.1801, 0.25, 0.6756], ["O", "2e", 0.3927, 0.25, 0.9587], ["O", "2e", 0.5046, 0.25, 0.2193], ["O", "2e", 0.6686, 0.25, 0.4507], ["O", "2e", 0.7615, 0.25, 0.689], ["O", "2e", 0.8234, 0.25, 0.938], ["O", "2e", 0.8748, 0.25, 0.1734]], "relaxed_in": "SCAN", "starting_structure": "a calculated one from the Materials Project"}, "notes_on_the_results": {"notes": ["Optical vibrations at Γ in cm⁻¹, each with the element that has the largest share of its kinetic energy: 36 (93% Li), 41 (93% Li), 67 (75% V), 79 (56% O), 80 (68% V), 85 (51% V), 105 (71% V), 119 (63% V), 144 (74% V), 150 (50% O), 154 (52% V), 176 (65% V), 195 (43% O), 197 (65% Li), 206 (64% Li), 216 (85% O), 219 (62% O), 219 (53% O), 224 (57% O), 235 (66% O), 247 (85% O), 247 (83% O), 252 (93% O), 254 (72% O), 264 (80% O), 264 (64% O), 269 (79% O), 273 (87% O), 275 (70% O), 284 (71% O), 288 (78% O), 290 (77% O), 312 (72% O), 319 (74% O), 321 (92% O), 322 (91% O), 322 (92% O), 328 (77% O), 343 (47% O), 349 (85% Li), 360 (49% Li), 394 (77% O), 395 (85% O), 455 (87% O), 460 (95% O), 468 (94% O), 488 (89% O), 490 (89% O), 509 (96% O), 514 (82% O), 529 (84% O), 531 (84% O), 549 (99% O), 575 (76% O), 603 (69% O), 637 (98% O), 638 (65% O), 672 (99% O), 724 (87% O), 730 (81% O), 747 (97% O), 816 (75% O), 837 (82% O), 988 (75% O), 1002 (76% O), 1016 (75% O), 1023 (75% O), 1058 (74% O), 1072 (74% O). In a polar crystal these are the transverse frequencies.", "Each element's frequency in cm⁻¹, if one of its atoms moved in every primitive cell, all in step, with the other atoms held, as a root mean square over sites and directions: Li 249, V 420 and O 518. That leaves out the forces between an atom and its own copies, the nearest 3.5 Å away, so an atom that moved alone could be far faster. The root mean square of all the frequencies at Γ, with the three acoustic ones as zero, is 478 cm⁻¹."]}, "run_times": {"this_calculation": ["VASP, SCAN forces in one displaced cell for Γ phonons, 48 runs (24 atoms, 60 k-points): 5.1 to 13 min each on 16 vCPUs, summing to 6.2 h."]}}